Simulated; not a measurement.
{"formula": "BaCu2GeS4", "space_group": "I-42m", "property": "band gap", "method": {"name": "HSE06, without phonons or spin–orbit coupling, but for the values that name the coupling", "program": "dft", "known_error": "In our tests on 80 compounds of Cu or Ag, HSE06 missed the measured gap by 0.35 eV on average, and was usually too narrow."}, "notes": ["Coordinates of k are in the reciprocal axes of the conventional cell."], "structure": {"cell": {"a": 6.348, "c": 8.516}, "sites": [["Ba", "2a", 0, 0, 0], ["Cu", "4d", 0, 0.5, 0.25], ["Ge", "2b", 0, 0, 0.5], ["S", "8i", 0.1953, 0.1953, 0.3389]], "relaxed_in": "r²SCAN", "starting_structure": "a calculated one from the Alexandria database"}, "values": {"band_gap_eV": 1.94, "gap_type": "direct", "valence_top_at": "zone-boundary point k = (0, 0, 1)", "conduction_bottom_at": "zone-boundary point k = (0, 0, 1)", "least_direct_gap_eV": 1.94, "band_gap_with_spin_orbit_eV": 1.94}, "measured": ["Measured on BaCu2GeS4 (P3121): band gap 2.49 eV (UV-vis diffuse reflectance).", "Measured on BaCu2GeS4 (P3121): band gap 2.47 eV (powder)."], "ground_state": {"method": "r²SCAN", "program": "dft", "energy_above_hull_meV_per_atom": 63, "band_gap_eV": 1.11, "magnetic_order": "none"}, "notes_on_the_results": {"notes": ["Spin–orbit coupling doesn't change the gap in r²SCAN on this structure, and so is taken not to change HSE06's.", "The remaining notes are on the crystal's structure and ground state.", "The crystal lies 63 meV per atom above another structure of this formula, one from the Materials Project in space group P3_121."]}, "run_times": {"this_property": ["HSE06 single point with band energies (8 atoms, 5×5×5 k-mesh, bands at 3 k-points): 25 s on 16 vCPUs (AMD EPYC).", "r²SCAN+SOC single point with band energies (8 atoms, 75 k-points, with a search for the band edges over many further k-points): 17 s on 16 vCPUs (AMD EPYC).", "Together these used 11 vCPU-minutes.", "Of these, the runs added for a study of the band edges with spin–orbit coupling (methods run: r²SCAN+SOC) used 4.5 vCPU-minutes.", "A calculation may also rest on runs that weren't added for it."]}}